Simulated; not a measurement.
{"formula": "MgTi2Al2", "space_group": "P4/mbm", "property": "relaxed structure and formation energy", "method": {"name": "r²SCAN", "program": "dft", "known_error": "On alloys and other crystals with few anions or none in our tests, it missed measured formation enthalpies by 0.05 eV per atom and volumes by 1.5% on average. Its competing phases and elements may have used any of our builds. Put on one zero, their energies agreed within 0.13 meV per atom in nine of ten, but about one magnetic run in fifty ended in another state."}, "notes": ["The hull is built from a list of measured and predicted phases of these elements, in the same method. Most of those were relaxed by a learned potential and then loosely by DFT, which in a few left the potential's cell as it was.", "In our tests the cohesive energies of 22 transition metals missed by 0.4 eV per atom on average, and a compound carries its elements' errors in proportion.", "The states at the Fermi level are averaged over about 0.1 eV.", "The formation energy is relative to hcp Mg, ω-Ti (lower in r²SCAN than its usual form) and fcc Al.", "Our list of phases has no other structure of this formula, so none was compared."], "caution": "Some of these results are doubtful; see the notes after them.", "structure": {"cell": {"a": 7.429, "c": 3.195}, "sites": [["Mg", "2a", 0, 0, 0], ["Ti", "4h", 0.1737, 0.6737, 0.5], ["Al", "4g", 0.377, 0.877, 0]], "relaxed_in": "r²SCAN", "before_relaxation": {"source": "a guess, made by putting other elements into a structure that a learned potential had relaxed, and scaling its cell", "space_group": "P4/mbm", "cell": {"a": 6.831, "c": 3.749}, "sites": [["Mg", "2a", 0, 0, 0], ["Ti", "4h", 0.1764, 0.6764, 0.5], ["Al", "4g", 0.3754, 0.8754, 0]]}}, "values": {"formation_energy_eV_per_atom": -0.197, "energy_above_hull_meV_per_atom": 158, "cohesive_energy_eV_per_atom": 3.85, "band_gap_eV": 0.0, "states_at_fermi_level_per_eV_per_atom": 0.86, "unenhanced_sommerfeld_coefficient_mJ_per_K2_per_mol_of_atoms": 2.02, "density_g_per_cm3": 3.28, "volume_Å3_per_atom": 17.63, "magnetic_order": "antiferromagnetic", "kind_of_order_is_decided_in_this_method": false, "net_moment_μB_per_formula_unit": 0.0, "dimensions_of_bonding": 3, "is_polar": false, "nearest_neighbours_Å": {"Al–Al": 2.58, "Ti–Al": 2.67, "Mg–Al": 2.95}, "neighbours": {"Mg": "4 Al at 2.95 Å, 8 Ti at 3.18 Å and 2 Mg at 3.20 Å", "Ti": "6 Al (2 at 2.67 and 4 at 2.75 Å), 4 Mg at 3.18 Å and 2 Ti at 3.20 Å", "Al": "3 Al (1 at 2.58 and 2 at 3.20 Å), 6 Ti (2 at 2.67 and 4 at 2.75 Å) and 2 Mg at 2.95 Å"}, "lowest_mixture_of_other_formulas": [{"formula": "TiAl", "space_group": "P4/mmm", "share_of_atoms": 0.8, "formation_energy_eV_per_atom": -0.444, "structure_is_from": "the Materials Project"}, {"formula": "Mg", "share_of_atoms": 0.2}], "energy_above_that_mixture_meV_per_atom": 158}, "notes_on_the_results": {"notes": ["DFT reaches this structure both by itself and after a learned potential has taken the relaxation's first steps. No distortion of lower symmetry was looked for, except any that an order of spins or orbitals brings, so the crystal may be unstable against one.", "The crystal's relaxation moved far from the starting structure.", "The magnetic order is undecided, since the lowest states are too close to rank with confidence. DFT often gives a metal weak moments that the real one lacks, so this one's may not be real."]}, "run_times": {"relaxation_and_ground_state": ["The learned potential PET-MAD, first guess at the structure, which DFT may not use (10 atoms): 13 s on 4 vCPUs (Intel Xeon).", "r²SCAN single point, 16 runs: from 5 s (10 atoms, 63 k-points, spin-polarised) to 38 s (20 atoms, 96 k-points, spin-polarised, light settings) on 4 vCPUs (AMD EPYC), summing to 3.7 min.", "r²SCAN single point, 6 runs (20 atoms, spin-polarised): from 4 s to 18 s (both of those: 96 k-points, light settings) on 16 vCPUs, summing to 59 s.", "r²SCAN relaxation, 2 runs (spin-polarised, 4 steps): 10 s (10 atoms, 216 k-points) and 12 s (20 atoms, 250 k-points) on 16 vCPUs.", "r²SCAN relaxation, 2 runs (10 atoms, 80 k-points): 5 s (2 steps) and 10 s (8 steps) on 4 vCPUs (AMD EPYC).", "r²SCAN single point with band energies (20 atoms, 250 k-points, bands at 88 k-points, spin-polarised): 30 s on 16 vCPUs (Intel Xeon).", "Together these used 46 vCPU-minutes."]}}